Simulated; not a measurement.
{"defect": "N in place of O", "place": "1.3 Å from the electrode's outer plane at interface 2", "stack": "orthorhombic Hf₀.₅Zr₀.₅O₂ between TiN(111) electrodes with 5.6 more O per nm²", "series": ["N in place of O, in a stack of orthorhombic Hf₀.₅Zr₀.₅O₂ between TiN(111) electrodes with 5.6 more O per nm², by its depth", "Impurities in place of O at interface 2, in a stack of orthorhombic Hf₀.₅Zr₀.₅O₂ between TiN(111) electrodes with 5.6 more O per nm², by the element", "N in place of O at the interface, for orthorhombic Hf₀.₅Zr₀.₅O₂ between electrodes, by the electrode"], "model": "The clean cell has 374 atoms and an area of 160 Å², with sides of 15.2 and 10.5 Å. It repeats the electrode and the oxide with no vacuum, so it's a shorted capacitor with two interfaces, whose outer planes of metal are 18.1 Å apart. The electrode is 7 atomic planes of rock-salt TiN(111), ending in Ti. It's strained by +1.6% and +1.3% in the plane, to fit the oxide, which has r²SCAN's lattice. The oxide has 9 O atoms beyond its formula for each interface. Its interior is polarised across the layers, from interface 2 towards interface 1, and its planes of Hf and Zr alternate. From interface 1 to 2, its planes of 12 cations have 20, 24, 25, 24, 24, 24 and 21 O atoms before, between and after them. The oxide's first layer at interface 1 is polarised the other way, which makes a head-to-head wall about 5 Å in, with an extra O atom. The learned potential PET-MAD annealed its faces from 2200 K, with springs that kept the electrode whole and the layers from mixing. r²SCAN took the lowest of 3 such stacks, tried 14 local disturbances on it (none of the last round lowered it by over 0.06 eV), and relaxed its atoms and period. It is one model, and a real interface has many structures. The Zr atoms at the head-to-head wall can trap electrons, which then count in the charge state of a defect beside them.", "method": "Plane-wave PAW DFT, with waves that fade out about a cutoff of 510 eV and end at 561, a shifted 2×2×1 k-mesh and 0.2 eV of Gaussian smearing, extrapolated to none. The meta-GGA r²SCAN relaxed all the atoms. The screened hybrid HSE06, the meta-GGA LAK and the GGA PBEsol are single points on its structures. Each functional's last run had a search for lower electronic states, and a free spin unless a note says otherwise. A hybrid gives the oxide the widest gap of these, and is the least suited to the metal. The learned potential PET-MAD relaxed 15 starts at this site. r²SCAN relaxed 3 of the resulting forms. Before r²SCAN's lowest form was chosen, another learned potential relaxed 64 distortions of the best so far, which gave no new form to try. The lattice is the clean stack's. Every formation energy includes r²SCAN's step to a 4×4×1 mesh, which is +0.01 eV. The oxide's band edges are its bulk's in the same functional, lined up by the potential at its inner atoms. The cell is neutral, so any charge on the defect comes from the electrodes, whose Fermi level sets it. Every value is for this cell's 6.3 × 10¹³ defects per cm², with no correction to a lone defect. Inside the oxide that density favours smaller charges, lowers a positive defect's levels and raises a negative one's. No value has vibrations or temperature.", "known_errors": "Against 10 measured barriers for electrons, in stacks with stoichiometric interfaces, HSE06 was 1.34 eV off on average (42% of their size), mostly too low. That failed our check, as it did no better between like cases than predicting no change. Against 8 measured barriers for electrons, in stacks with oxidised interfaces, HSE06 was 0.80 eV off on average (25% of their size), mostly too low. That failed our check, as it did no better between like cases than predicting no change. A defect's shift of the barrier had the measured sign in 9 of 9 cases in HSE06, as a median over sites, though 7 of those medians were under 0.1 eV. No formation energy or size of a shift was checked. Where this model's barriers differ from a real gate's, a defect inside the oxide can take another charge there, and its energy differs by about its charge times that. In r²SCAN, doubling the cell's area (at one k-point) lowered the formation energies of charged defects inside the oxide by 0.07 to 0.21 eV in HfO₂ (four cases, averaging 3.5% of their mean size) and by 0.4 to 0.5 eV in SiO₂ (three, 23%). It moved two in amorphous Al₂O₃ by −0.1 and +0.7 eV, the second of which had rebuilt the small cell's glass, and two at an interface by up to 0.06 eV. A harder search, from other random starts, agreed within 0.02 eV in 22 of 23 sampled cases, and lowered one O vacancy in a glass by 1.4 eV (23%). Both used only PET-MAD. Further starts from another learned potential lowered 5 of 50 cases by over 0.1 eV, by a median of 0.4 eV (19%) and up to 4.8, and the method says whether this case had those. No search annealed, so a lower form can still be missed, above all in a glass.", "notes": ["In LAK, r²SCAN and PBEsol the oxide's inner atoms hold a little charge at the Fermi level, in the tails of the electrode's states or in states of their own.", "The clean oxide has filled states of its own in its gap, 1.1 eV under the Fermi level in r²SCAN.", "With a free spin HSE06 makes a false magnet of this electrode (0.19 μB on its average atom), so its values here have no spin."], "conventions": "A formation energy exchanges atoms with N₂ molecules and O₂ molecules. Edges and peaks count from the Fermi level, and the near atoms' places from the defect, with z rising through the oxide from interface 1 to 2. The barrier runs from the Fermi level to the oxide's conduction edge. The bands' shift fades towards a far electrode because the two are shorted. The barrier's shift follows that of the bands back to the nearer interface, and a positive one raises the electrode's effective work function. A peak is one in the density of Kohn–Sham states on the oxide's atoms near the defect, between −5 and +2.8 eV, and isn't a charge transition level. An orbital of both spins that lay wholly on those atoms would count as two states.", "the_site_in_the_clean_stack_in_r²SCAN": [{"atom": "O351", "bonds_angstrom": ["Ti 2.11", "Zr 2.12", "Ti 2.14", "Ti 2.26"], "bader_charge": -1.4}], "formation_energy_eV": {"HSE06": 2.17, "LAK": 2.27, "r²SCAN": 2.24, "PBEsol": 2.21}, "electron_barrier_of_the_clean_interface_eV": {"HSE06": 0.96, "LAK": 0.74, "r²SCAN": 0.75, "PBEsol": 0.64}, "shift_of_that_barrier_eV": {"HSE06": 0.08, "LAK": 0.07, "r²SCAN": 0.07, "PBEsol": 0.06}, "agreement_of_the_functionals": {"formation_energy": "the same sign in all, with a spread of 0.10 eV, or 4% of its mean size", "shift_of_the_barrier": "the same sign in all, with a spread of 0.02 eV, or 29% of its mean size"}, "relaxed_structure": {"r²SCAN": {"bonds_angstrom": {"N375": {"Ti11": 2.08, "Ti12": 2.09, "Zr339": 2.1, "Ti8": 2.12}}, "largest_move_of_a_host_atom_angstrom": {"within 5 Å": 0.13, "beyond": 0.05}, "near_atoms_angstrom": {"N375": [0.0, 0.0, 0.0], "Ti11": [-0.02, -1.68, 1.22], "Ti12": [1.46, 0.77, 1.28], "Zr339": [-0.06, 1.55, -1.42], "Ti8": [-1.48, 0.8, 1.29], "O325": [-1.63, 0.56, -2.36], "O316": [1.03, -0.11, -2.76], "N30": [-0.01, 1.71, 2.42], "O368": [2.97, -0.28, 0.14], "N33": [1.5, -0.96, 2.43], "O366": [-1.52, 2.6, -0.01], "N29": [-1.52, -0.95, 2.43], "O356": [1.31, 2.74, -0.1], "O373": [-3.03, -0.15, 0.12], "O355": [1.46, -2.67, -0.08], "O369": [-1.51, -2.71, 0.0], "Zr342": [2.41, -1.14, -1.61]}}}, "electrons": {"HSE06": {"oxide_edges_nearest_the_defect_in_the_clean_stack_eV": {"valence": -4.61, "conduction": 0.96}, "those_edges_as_the_layer_of_defects_shifts_them_eV": {"valence": -4.56, "conduction": 1.0}, "peaks_that_it_adds_in_that_gap": "none found", "bader_electrons_gained_by_the_electrode": -0.35, "bader_charges": {"N375": -1.77, "Ti11": 1.88, "Ti12": 1.83, "Zr339": 2.63, "Ti8": 1.86}, "their_changes_from_the_clean_stack": {"Ti11": 0.03, "Ti12": 0.0, "Zr339": -0.09, "Ti8": 0.0}, "shift_of_the_oxide's_bands_eV_by_distance_from_that_interface": {"4 Å": 0.05, "7 Å": 0.05, "9 Å": 0.04, "12 Å": 0.03, "15 Å": 0.02}}, "LAK": {"oxide_edges_nearest_the_defect_in_the_clean_stack_eV": {"valence": -3.83, "conduction": 0.74}, "those_edges_as_the_layer_of_defects_shifts_them_eV": {"valence": -3.8, "conduction": 0.78}, "peaks_that_it_adds_in_that_gap": "none found", "bader_electrons_gained_by_the_electrode": -0.36, "bader_charges": {"N375": -1.79, "Ti11": 1.89, "Ti12": 1.84, "Zr339": 2.62, "Ti8": 1.88}, "their_changes_from_the_clean_stack": {"Ti11": 0.03, "Ti12": 0.0, "Zr339": -0.08, "Ti8": 0.0}, "spin_on_the_near_atoms_muB": 0.0, "shift_of_the_oxide's_bands_eV_by_distance_from_that_interface": {"4 Å": 0.04, "7 Å": 0.05, "9 Å": 0.04, "12 Å": 0.02, "15 Å": 0.01}}, "r²SCAN": {"oxide_edges_nearest_the_defect_in_the_clean_stack_eV": {"valence": -3.71, "conduction": 0.75}, "those_edges_as_the_layer_of_defects_shifts_them_eV": {"valence": -3.67, "conduction": 0.78}, "peaks_that_it_adds_in_that_gap": "none found", "bader_electrons_gained_by_the_electrode": -0.33, "bader_charges": {"N375": -1.74, "Ti11": 1.83, "Ti12": 1.79, "Zr339": 2.58, "Ti8": 1.82}, "their_changes_from_the_clean_stack": {"Ti11": 0.03, "Ti12": 0.0, "Zr339": -0.08, "Ti8": 0.0}, "spin_on_the_near_atoms_muB": 0.0, "shift_of_the_oxide's_bands_eV_by_distance_from_that_interface": {"4 Å": 0.04, "7 Å": 0.05, "9 Å": 0.04, "12 Å": 0.02, "15 Å": 0.01}}, "PBEsol": {"oxide_edges_nearest_the_defect_in_the_clean_stack_eV": {"valence": -3.24, "conduction": 0.64}, "those_edges_as_the_layer_of_defects_shifts_them_eV": {"valence": -3.2, "conduction": 0.67}, "peaks_that_it_adds_in_that_gap": "none found", "bader_electrons_gained_by_the_electrode": -0.29, "bader_charges": {"N375": -1.64, "Ti11": 1.74, "Ti12": 1.7, "Zr339": 2.47, "Ti8": 1.72}, "their_changes_from_the_clean_stack": {"Ti11": 0.02, "Ti12": -0.01, "Zr339": -0.08, "Ti8": -0.01}, "spin_on_the_near_atoms_muB": 0.0, "shift_of_the_oxide's_bands_eV_by_distance_from_that_interface": {"4 Å": 0.04, "7 Å": 0.04, "9 Å": 0.03, "12 Å": 0.02, "15 Å": 0.01}}}, "run_times": ["search of the defect's forms with the learned potential PET-MAD (374 atoms): 361 s on 16 vCPUs (AMD EPYC).", "relaxation with r²SCAN, 4 runs (374 atoms): 123 to 357 s each on 32 vCPUs (AMD EPYC, Intel Xeon).", "single point with r²SCAN, 4 runs (374 atoms): 492 to 1,310 s each on 32 vCPUs (AMD EPYC).", "relaxations with a learned potential, and not DFT (374 atoms): 12 s on one shared H100.", "single point with HSE06, 3 runs (374 atoms): 138 to 2,319 s each on one H200.", "single point with LAK, 2 runs (374 atoms): 1,137 to 1,853 s each on 32 vCPUs (AMD EPYC).", "single point with PBEsol, 2 runs (374 atoms): 508 to 787 s each on 32 vCPUs (AMD EPYC)."]}